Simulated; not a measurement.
{"series": "on α-cristobalite SiO₂(101) with 4.9 single silanols per nm²: first a precursor of Al binds at O–H and loses Me as CH₄; and in this step H₂O₂ puts one oxygen into the grafted atom's bond to Me", "what_changes": "the rest of the precursor", "about": "These values are gathered from the members' own records, and the series may have further members that aren't given here. A pair of members is compared in the methods that have both. The methods disagree on it if two put it in opposite orders, each by more than any stated margin, and it's otherwise too close to tell if one is within that margin. Signs are counted likewise. A percentage is null where the mean size is within the margin. Agreement between methods doesn't show that they're right.", "quantities": [{"quantity": "the barrier from the lowest earlier minimum on the surface to the saddle, in eV", "methods_and_checks": [{"for": ["AlMe₂(OiPr) monomer", "AlMe₃ monomer"], "about": "Plane-wave PAW DFT on slabs in VASP 6.6.1, with no zero-point terms. A learned potential proposed the structures, r²SCAN+rVV10 converged them, and any other method is a single point on those. This sort of step hasn't been checked against measurements. Where 17 of our saddles' energies from the gas were set against experiments, mostly for small molecules on silicon and metals, r²SCAN+rVV10 was off by 0.38 eV on average (70% of their mean size), and too low in 16. On the same structures the error was 0.30 eV (55%) in rev-vdW-DF2, 0.28 eV (51%) in RPBE. These checks, and any counts of repeated searches, are from calculations in our DFT code, another code. On our DFT code's structures for 81 cases, VASP's barriers and energies differed from that code's by a mean 0.016 eV in r²SCAN+rVV10 (1.4% of their mean size), by 0.009 eV or less in HSE06-D3(BJ) and RPBE (under 1%), and by 0.031 eV in rev-vdW-DF2 (3%). In the 38 quickest of 64 cases that were repeated whole, r²SCAN+rVV10's values differed by a median 0.013 eV (1%). But three of those searches ended with another path or site, and had values up to fourfold, or 1.5 eV, apart. RPBE has no dispersion term, so can put a state that dispersion binds, as it does a large adsorbed molecule, far too high. The methods' agreement is therefore also counted without it. A value “on a cluster” is a hybrid's on the slab, corrected to the named method on a cluster that is cut from it, and so isn't independent of that hybrid's."}, {"for": ["AlMe₂Cl monomer"], "about": "Plane-wave PAW DFT on slabs in VASP 6.6.1, with no zero-point terms. A learned potential proposed the structures, r²SCAN+rVV10 converged them, and any other method is a single point on those. This sort of step hasn't been checked against measurements. Where 17 of our saddles' energies from the gas were set against experiments, mostly for small molecules on silicon and metals, r²SCAN+rVV10 was off by 0.38 eV on average (70% of their mean size), and too low in 16. On the same structures the error was 0.30 eV (55%) in rev-vdW-DF2, 0.28 eV (51%) in RPBE. These checks, and any counts of repeated searches, are from calculations in our DFT code, another code. On our DFT code's structures for 81 cases, VASP's barriers and energies differed from that code's by a mean 0.016 eV in r²SCAN+rVV10 (1.4% of their mean size), by 0.009 eV or less in HSE06-D3(BJ) and RPBE (under 1%), and by 0.031 eV in rev-vdW-DF2 (3%). In the 38 quickest of 64 cases that were repeated whole, r²SCAN+rVV10's values differed by a median 0.013 eV (1%). But three of those searches ended with another path or site, and had values up to fourfold, or 1.5 eV, apart. RPBE has no dispersion term, so can put a state that dispersion binds, as it does a large adsorbed molecule, far too high. The methods' agreement is therefore also counted without it."}], "members": [{"member": "AlMe₂(OiPr) monomer", "r²SCAN+rVV10": 1.17, "HSE06-D3(BJ)": 1.62, "rev-vdW-DF2": 1.22, "RPBE": 1.22}, {"member": "AlMe₂Cl monomer", "note": "Its own record lists a doubt.", "r²SCAN+rVV10": 1.15, "HSE06-D3(BJ)": 1.66, "rev-vdW-DF2": 1.07, "RPBE": 1.2}, {"member": "AlMe₃ monomer", "note": "Its own record lists a doubt. ", "r²SCAN+rVV10": 0.68, "HSE06-D3(BJ)": 1.02, "rev-vdW-DF2": 0.44, "RPBE": 0.18}], "agreement": {"margin": 0.03, "all methods but RPBE": {"on_each_member's_sign": {"agree": 3, "disagree": 0}, "on_each_pair's_order": {"agree": 2, "disagree": 1}}, "all methods": {"on_each_member's_sign": {"agree": 3, "disagree": 0}, "on_each_pair's_order": {"agree": 2, "disagree": 1}}, "HSE06-D3(BJ) against r²SCAN+rVV10": {"on_each_member's_sign": {"agree": 3, "disagree": 0}, "on_each_pair's_order": {"agree": 2, "disagree": 0, "too_close_to_tell": 1}, "mean_difference": 0.433, "mean_absolute_difference_as_percent_of_the_mean_size": 43.3, "mean_absolute_difference_in_changes_between_members_as_percent_of_their_mean_size": 34.7}, "rev-vdW-DF2 against r²SCAN+rVV10": {"on_each_member's_sign": {"agree": 3, "disagree": 0}, "on_each_pair's_order": {"agree": 2, "disagree": 0, "too_close_to_tell": 1}, "mean_difference": -0.09, "mean_absolute_difference_as_percent_of_the_mean_size": 12.3, "mean_absolute_difference_in_changes_between_members_as_percent_of_their_mean_size": 59.2}, "RPBE against r²SCAN+rVV10": {"on_each_member's_sign": {"agree": 3, "disagree": 0}, "on_each_pair's_order": {"agree": 2, "disagree": 0, "too_close_to_tell": 1}, "mean_difference": -0.133, "mean_absolute_difference_as_percent_of_the_mean_size": 20.0, "mean_absolute_difference_in_changes_between_members_as_percent_of_their_mean_size": 112.2}}}, {"quantity": "the largest rise on the whole way from the reactants to the products, any desorption included, in eV"}, {"quantity": "the saddle's energy from the gas, in eV", "methods_and_checks": [{"for": ["AlMe₂(OiPr) monomer", "AlMe₃ monomer"], "about": "Plane-wave PAW DFT on slabs in VASP 6.6.1, with no zero-point terms. A learned potential proposed the structures, r²SCAN+rVV10 converged them, and any other method is a single point on those. This sort of step hasn't been checked against measurements. Where 17 of our saddles' energies from the gas were set against experiments, mostly for small molecules on silicon and metals, r²SCAN+rVV10 was off by 0.38 eV on average (70% of their mean size), and too low in 16. On the same structures the error was 0.30 eV (55%) in rev-vdW-DF2, 0.28 eV (51%) in RPBE. These checks, and any counts of repeated searches, are from calculations in our DFT code, another code. On our DFT code's structures for 81 cases, VASP's barriers and energies differed from that code's by a mean 0.016 eV in r²SCAN+rVV10 (1.4% of their mean size), by 0.009 eV or less in HSE06-D3(BJ) and RPBE (under 1%), and by 0.031 eV in rev-vdW-DF2 (3%). In the 38 quickest of 64 cases that were repeated whole, r²SCAN+rVV10's values differed by a median 0.013 eV (1%). But three of those searches ended with another path or site, and had values up to fourfold, or 1.5 eV, apart. RPBE has no dispersion term, so can put a state that dispersion binds, as it does a large adsorbed molecule, far too high. The methods' agreement is therefore also counted without it. A value “on a cluster” is a hybrid's on the slab, corrected to the named method on a cluster that is cut from it, and so isn't independent of that hybrid's."}, {"for": ["AlMe₂Cl monomer"], "about": "Plane-wave PAW DFT on slabs in VASP 6.6.1, with no zero-point terms. A learned potential proposed the structures, r²SCAN+rVV10 converged them, and any other method is a single point on those. This sort of step hasn't been checked against measurements. Where 17 of our saddles' energies from the gas were set against experiments, mostly for small molecules on silicon and metals, r²SCAN+rVV10 was off by 0.38 eV on average (70% of their mean size), and too low in 16. On the same structures the error was 0.30 eV (55%) in rev-vdW-DF2, 0.28 eV (51%) in RPBE. These checks, and any counts of repeated searches, are from calculations in our DFT code, another code. On our DFT code's structures for 81 cases, VASP's barriers and energies differed from that code's by a mean 0.016 eV in r²SCAN+rVV10 (1.4% of their mean size), by 0.009 eV or less in HSE06-D3(BJ) and RPBE (under 1%), and by 0.031 eV in rev-vdW-DF2 (3%). In the 38 quickest of 64 cases that were repeated whole, r²SCAN+rVV10's values differed by a median 0.013 eV (1%). But three of those searches ended with another path or site, and had values up to fourfold, or 1.5 eV, apart. RPBE has no dispersion term, so can put a state that dispersion binds, as it does a large adsorbed molecule, far too high. The methods' agreement is therefore also counted without it."}], "members": [{"member": "AlMe₂(OiPr) monomer", "r²SCAN+rVV10": 0.31, "HSE06-D3(BJ)": 0.81, "rev-vdW-DF2": 0.41, "RPBE": 0.85}, {"member": "AlMe₂Cl monomer", "note": "Its own record lists a doubt.", "r²SCAN+rVV10": 0.23, "HSE06-D3(BJ)": 0.81, "rev-vdW-DF2": 0.21, "RPBE": 0.79}, {"member": "AlMe₃ monomer", "note": "Its own record lists a doubt. ", "r²SCAN+rVV10": -0.22, "HSE06-D3(BJ)": 0.23, "rev-vdW-DF2": -0.37, "RPBE": -0.15}], "agreement": {"margin": 0.03, "all methods but RPBE": {"on_each_member's_sign": {"agree": 2, "disagree": 1}, "on_each_pair's_order": {"agree": 2, "disagree": 0, "too_close_to_tell": 1}}, "all methods": {"on_each_member's_sign": {"agree": 2, "disagree": 1}, "on_each_pair's_order": {"agree": 2, "disagree": 0, "too_close_to_tell": 1}}, "HSE06-D3(BJ) against r²SCAN+rVV10": {"on_each_member's_sign": {"agree": 2, "disagree": 1}, "on_each_pair's_order": {"agree": 2, "disagree": 0, "too_close_to_tell": 1}, "mean_difference": 0.51, "mean_absolute_difference_as_percent_of_the_mean_size": 201.3, "mean_absolute_difference_in_changes_between_members_as_percent_of_their_mean_size": 24.5}, "rev-vdW-DF2 against r²SCAN+rVV10": {"on_each_member's_sign": {"agree": 3, "disagree": 0}, "on_each_pair's_order": {"agree": 3, "disagree": 0}, "mean_difference": -0.0233, "mean_absolute_difference_as_percent_of_the_mean_size": 35.5, "mean_absolute_difference_in_changes_between_members_as_percent_of_their_mean_size": 47.2}, "RPBE against r²SCAN+rVV10": {"on_each_member's_sign": {"agree": 3, "disagree": 0}, "on_each_pair's_order": {"agree": 3, "disagree": 0}, "mean_difference": 0.39, "mean_absolute_difference_as_percent_of_the_mean_size": 153.9, "mean_absolute_difference_in_changes_between_members_as_percent_of_their_mean_size": 92.5}}}, {"quantity": "the adsorption energy, in eV", "methods_and_checks": [{"for": ["AlMe₂(OiPr) monomer", "AlMe₃ monomer"], "about": "Plane-wave PAW DFT on slabs in VASP 6.6.1, with no zero-point terms. A learned potential proposed the structures, r²SCAN+rVV10 converged them, and any other method is a single point on those. This sort of step hasn't been checked against measurements. Where 17 of our saddles' energies from the gas were set against experiments, mostly for small molecules on silicon and metals, r²SCAN+rVV10 was off by 0.38 eV on average (70% of their mean size), and too low in 16. On the same structures the error was 0.30 eV (55%) in rev-vdW-DF2, 0.28 eV (51%) in RPBE. These checks, and any counts of repeated searches, are from calculations in our DFT code, another code. On our DFT code's structures for 81 cases, VASP's barriers and energies differed from that code's by a mean 0.016 eV in r²SCAN+rVV10 (1.4% of their mean size), by 0.009 eV or less in HSE06-D3(BJ) and RPBE (under 1%), and by 0.031 eV in rev-vdW-DF2 (3%). In the 38 quickest of 64 cases that were repeated whole, r²SCAN+rVV10's values differed by a median 0.013 eV (1%). But three of those searches ended with another path or site, and had values up to fourfold, or 1.5 eV, apart. RPBE has no dispersion term, so can put a state that dispersion binds, as it does a large adsorbed molecule, far too high. The methods' agreement is therefore also counted without it. A value “on a cluster” is a hybrid's on the slab, corrected to the named method on a cluster that is cut from it, and so isn't independent of that hybrid's."}, {"for": ["AlMe₂Cl monomer"], "about": "Plane-wave PAW DFT on slabs in VASP 6.6.1, with no zero-point terms. A learned potential proposed the structures, r²SCAN+rVV10 converged them, and any other method is a single point on those. This sort of step hasn't been checked against measurements. Where 17 of our saddles' energies from the gas were set against experiments, mostly for small molecules on silicon and metals, r²SCAN+rVV10 was off by 0.38 eV on average (70% of their mean size), and too low in 16. On the same structures the error was 0.30 eV (55%) in rev-vdW-DF2, 0.28 eV (51%) in RPBE. These checks, and any counts of repeated searches, are from calculations in our DFT code, another code. On our DFT code's structures for 81 cases, VASP's barriers and energies differed from that code's by a mean 0.016 eV in r²SCAN+rVV10 (1.4% of their mean size), by 0.009 eV or less in HSE06-D3(BJ) and RPBE (under 1%), and by 0.031 eV in rev-vdW-DF2 (3%). In the 38 quickest of 64 cases that were repeated whole, r²SCAN+rVV10's values differed by a median 0.013 eV (1%). But three of those searches ended with another path or site, and had values up to fourfold, or 1.5 eV, apart. RPBE has no dispersion term, so can put a state that dispersion binds, as it does a large adsorbed molecule, far too high. The methods' agreement is therefore also counted without it."}], "members": [{"member": "AlMe₂(OiPr) monomer", "r²SCAN+rVV10": -0.86, "CCSD(T) on a cluster": -0.81, "HSE06-D3(BJ)": -0.81, "rev-vdW-DF2": -0.81, "RPBE": -0.37, "ωB97M-V on a cluster": -0.81}, {"member": "AlMe₂Cl monomer", "note": "Its own record lists a doubt.", "r²SCAN+rVV10": -0.93, "HSE06-D3(BJ)": -0.86, "rev-vdW-DF2": -0.86, "RPBE": -0.41}, {"member": "AlMe₃ monomer", "note": "Its own record lists a doubt. ", "r²SCAN+rVV10": -0.9, "CCSD(T) on a cluster": -0.78, "HSE06-D3(BJ)": -0.79, "rev-vdW-DF2": -0.82, "RPBE": -0.33, "ωB97M-V on a cluster": -0.77}], "agreement": {"margin": 0.03, "all methods but CCSD(T) on a cluster and RPBE and ωB97M-V on a cluster": {"on_each_member's_sign": {"agree": 3, "disagree": 0}, "on_each_pair's_order": {"agree": 1, "disagree": 0, "too_close_to_tell": 2}}, "all methods": {"on_each_member's_sign": {"agree": 3, "disagree": 0}, "on_each_pair's_order": {"agree": 1, "disagree": 1, "too_close_to_tell": 1}}, "HSE06-D3(BJ) against r²SCAN+rVV10": {"on_each_member's_sign": {"agree": 3, "disagree": 0}, "on_each_pair's_order": {"agree": 1, "disagree": 0, "too_close_to_tell": 2}, "mean_difference": 0.0767, "mean_absolute_difference_as_percent_of_the_mean_size": 8.6, "mean_absolute_difference_in_changes_between_members_as_percent_of_their_mean_size": 85.7}, "rev-vdW-DF2 against r²SCAN+rVV10": {"on_each_member's_sign": {"agree": 3, "disagree": 0}, "on_each_pair's_order": {"agree": 1, "disagree": 0, "too_close_to_tell": 2}, "mean_difference": 0.0667, "mean_absolute_difference_as_percent_of_the_mean_size": 7.4, "mean_absolute_difference_in_changes_between_members_as_percent_of_their_mean_size": 42.9}, "RPBE against r²SCAN+rVV10": {"on_each_member's_sign": {"agree": 3, "disagree": 0}, "on_each_pair's_order": {"agree": 1, "disagree": 1, "too_close_to_tell": 1}, "mean_difference": 0.527, "mean_absolute_difference_as_percent_of_the_mean_size": 58.7, "mean_absolute_difference_in_changes_between_members_as_percent_of_their_mean_size": 114.3}, "CCSD(T) on a cluster against r²SCAN+rVV10": {"on_each_member's_sign": {"agree": 2, "disagree": 0}, "on_each_pair's_order": {"agree": 0, "disagree": 0, "too_close_to_tell": 1}, "mean_difference": 0.085, "mean_absolute_difference_as_percent_of_the_mean_size": 9.7, "mean_absolute_difference_in_changes_between_members_as_percent_of_their_mean_size": 175.0}, "ωB97M-V on a cluster against r²SCAN+rVV10": {"on_each_member's_sign": {"agree": 2, "disagree": 0}, "on_each_pair's_order": {"agree": 0, "disagree": 1}, "mean_difference": 0.09, "mean_absolute_difference_as_percent_of_the_mean_size": 10.2, "mean_absolute_difference_in_changes_between_members_as_percent_of_their_mean_size": 200.0}}}, {"quantity": "the reaction energy, in eV", "methods_and_checks": [{"for": ["AlMe₂(OiPr) monomer", "AlMe₃ monomer"], "about": "Plane-wave PAW DFT on slabs in VASP 6.6.1, with no zero-point terms. A learned potential proposed the structures, r²SCAN+rVV10 converged them, and any other method is a single point on those. This sort of step hasn't been checked against measurements. Where 17 of our saddles' energies from the gas were set against experiments, mostly for small molecules on silicon and metals, r²SCAN+rVV10 was off by 0.38 eV on average (70% of their mean size), and too low in 16. On the same structures the error was 0.30 eV (55%) in rev-vdW-DF2, 0.28 eV (51%) in RPBE. These checks, and any counts of repeated searches, are from calculations in our DFT code, another code. On our DFT code's structures for 81 cases, VASP's barriers and energies differed from that code's by a mean 0.016 eV in r²SCAN+rVV10 (1.4% of their mean size), by 0.009 eV or less in HSE06-D3(BJ) and RPBE (under 1%), and by 0.031 eV in rev-vdW-DF2 (3%). In the 38 quickest of 64 cases that were repeated whole, r²SCAN+rVV10's values differed by a median 0.013 eV (1%). But three of those searches ended with another path or site, and had values up to fourfold, or 1.5 eV, apart. RPBE has no dispersion term, so can put a state that dispersion binds, as it does a large adsorbed molecule, far too high. The methods' agreement is therefore also counted without it. A value “on a cluster” is a hybrid's on the slab, corrected to the named method on a cluster that is cut from it, and so isn't independent of that hybrid's."}, {"for": ["AlMe₂Cl monomer"], "about": "Plane-wave PAW DFT on slabs in VASP 6.6.1, with no zero-point terms. A learned potential proposed the structures, r²SCAN+rVV10 converged them, and any other method is a single point on those. This sort of step hasn't been checked against measurements. Where 17 of our saddles' energies from the gas were set against experiments, mostly for small molecules on silicon and metals, r²SCAN+rVV10 was off by 0.38 eV on average (70% of their mean size), and too low in 16. On the same structures the error was 0.30 eV (55%) in rev-vdW-DF2, 0.28 eV (51%) in RPBE. These checks, and any counts of repeated searches, are from calculations in our DFT code, another code. On our DFT code's structures for 81 cases, VASP's barriers and energies differed from that code's by a mean 0.016 eV in r²SCAN+rVV10 (1.4% of their mean size), by 0.009 eV or less in HSE06-D3(BJ) and RPBE (under 1%), and by 0.031 eV in rev-vdW-DF2 (3%). In the 38 quickest of 64 cases that were repeated whole, r²SCAN+rVV10's values differed by a median 0.013 eV (1%). But three of those searches ended with another path or site, and had values up to fourfold, or 1.5 eV, apart. RPBE has no dispersion term, so can put a state that dispersion binds, as it does a large adsorbed molecule, far too high. The methods' agreement is therefore also counted without it."}], "members": [{"member": "AlMe₂(OiPr) monomer", "r²SCAN+rVV10": -3.84, "HSE06-D3(BJ)": -3.82, "rev-vdW-DF2": -3.67, "RPBE": -3.51}, {"member": "AlMe₂Cl monomer", "note": "Its own record lists a doubt.", "r²SCAN+rVV10": -4.0, "HSE06-D3(BJ)": -3.95, "rev-vdW-DF2": -3.8, "RPBE": -3.64}, {"member": "AlMe₃ monomer", "note": "Its own record lists a doubt. ", "r²SCAN+rVV10": -4.29, "CCSD(T) on a cluster": -4.38, "HSE06-D3(BJ)": -4.24, "rev-vdW-DF2": -4.17, "RPBE": -3.93, "ωB97M-V on a cluster": -4.3}], "agreement": {"margin": 0.03, "all methods but RPBE and CCSD(T) on a cluster and ωB97M-V on a cluster": {"on_each_member's_sign": {"agree": 3, "disagree": 0}, "on_each_pair's_order": {"agree": 3, "disagree": 0}}, "all methods": {"on_each_member's_sign": {"agree": 3, "disagree": 0}, "on_each_pair's_order": {"agree": 3, "disagree": 0}}, "HSE06-D3(BJ) against r²SCAN+rVV10": {"on_each_member's_sign": {"agree": 3, "disagree": 0}, "on_each_pair's_order": {"agree": 3, "disagree": 0}, "mean_difference": 0.04, "mean_absolute_difference_as_percent_of_the_mean_size": 1.0, "mean_absolute_difference_in_changes_between_members_as_percent_of_their_mean_size": 6.7}, "rev-vdW-DF2 against r²SCAN+rVV10": {"on_each_member's_sign": {"agree": 3, "disagree": 0}, "on_each_pair's_order": {"agree": 3, "disagree": 0}, "mean_difference": 0.163, "mean_absolute_difference_as_percent_of_the_mean_size": 4.0, "mean_absolute_difference_in_changes_between_members_as_percent_of_their_mean_size": 17.8}, "RPBE against r²SCAN+rVV10": {"on_each_member's_sign": {"agree": 3, "disagree": 0}, "on_each_pair's_order": {"agree": 3, "disagree": 0}, "mean_difference": 0.35, "mean_absolute_difference_as_percent_of_the_mean_size": 8.7, "mean_absolute_difference_in_changes_between_members_as_percent_of_their_mean_size": 6.7}}}]}